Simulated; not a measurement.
{"formula": "Bi2TeO6", "space_group": "P2_1/c", "property": "point defect", "of": {"defect": "Sb on Te's site"}, "method": {"name": "r²SCAN supercell at one k-point, searched from several starting structures in PBEsol, relaxed in VASP, given its energies by single points in our DFT code, corrected for its size, and set against HSE06's band edges", "program": "VASP 6.6.1 for the supercells' structures, with our DFT code for their energies, our DFT code for the band edges and the permittivity, and pydefect 0.10.1 for the correction", "known_error": "Twenty-four acceptors' levels were 0.26 eV from measured ones on average, and mostly too deep, and localised holes were up to 0.8 eV too deep; formation energies were 0.5 eV off for Schottky and Frenkel pairs, nearly all in halides, and a like calculation of neutral oxygen vacancies was 0.8 eV off. All those tests but the oxygen vacancies' had VASP's energies for the supercells, and not our DFT code's. The cells weren't relaxed again in our DFT code, which would usually change the energies only slightly. A capture's relaxation and emission peak are more sensitive to that."}, "notes": ["Charges from +1 to −1 were calculated, in a supercell of 72 atoms whose images lie 10.9 Å apart. There, at one mean-value k-point, away from Γ, VASP relaxed nine defect structures with PBEsol, and then, with r²SCAN, the best at each charge that the defect held. A relaxation stops, often at its first step in the second functional, once it is predicted to gain under 4 meV more in the first or 8 meV in the second, and that gain is counted. One that runs out of steps may have up to 50 meV left. The size correction (after Kumagai and Oba) uses a static permittivity of 11.3 to 17.4 by axis.", "The remaining notes are on the crystal's structure and ground state.", "With spin–orbit coupling a gap in r²SCAN is usually too narrow, so it needn't be nearer the real one than the gap without."], "caution": "Some of these results are doubtful; see the notes after them.", "values": {"host_band_gap_eV": 4.92, "stable_charges": [1, 0, -1], "further_charges_may_be_stable": true, "transition_levels": [{"charges": "+1/0", "above_valence_band_eV": null, "below_conduction_band_eV": null}, {"charges": "0/-1", "above_valence_band_eV": 1.13, "below_conduction_band_eV": 3.78, "kind": "hole localised at the defect"}], "formation_energy_with_fermi_level_at_valence_band_top_eV": {"+1": null, "0": 1.99, "-1": 3.12}, "formation_energy_with_fermi_level_in_mid_gap_eV": 0.66, "growth_for_these_energies": {"chemical_potentials_from_elements_at_0_K_eV": {"Sb": -5.05, "Te": -3.33}, "in_equilibrium_with": ["solid TeO₃ from the Materials Project", "solid Bi₆Te₂O₁₅", "solid BiSbO₄ from the Materials Project", "solid BiTeO₄ from the Materials Project"]}, "unpaired_electrons": {"+1": null, "0": 1, "-1": 0}, "capture_of_a_carrier": {"charge_before": 0, "captures": "electron", "zero_phonon_line_eV": 3.78, "relaxation_energy_eV": 1.23, "mean_phonon_energy_meV": 46, "huang_rhys_factor": 26.9, "classical_barrier_to_nonradiative_capture_eV": 1.32, "emission_peak_if_radiative_eV": 2.55, "emission_width_at_300_K_eV": 0.66}}, "structure": {"cell": {"a": 5.453, "b": 6.813, "c": 9.426, "beta": 123.48}, "sites": [["Bi", "4e", 0.2901, 0.1055, 0.7693], ["Te", "2a", 0, 0, 0], ["O", "4e", 0.1354, 0.0913, 0.2248], ["O", "4e", 0.2648, 0.7799, 0.0977], ["O", "4e", 0.3117, 0.1455, 0.0067]], "relaxed_in": "r²SCAN", "starting_structure": "a calculated one from the Open Quantum Materials Database"}, "ground_state": {"method": "r²SCAN", "program": "our DFT code", "energy_above_hull_meV_per_atom": 27, "magnetic_order": "none"}, "notes_on_the_results": {"notes": ["Aligned by the mean electrostatic potential, HSE06's valence-band top lies 0.60 eV below r²SCAN's, and its conduction-band bottom 0.28 eV above r²SCAN's, whose gap is 4.04 eV with the supercell's settings. These values leave out spin–orbit coupling, which narrows the ground state's gap by 0.40 eV. Unless it is said below, a deep level stays put while those edges move, so its depth changes by that edge's shift.", "The formation energies and levels are from single points in our DFT code with r²SCAN, at the same k-point, on the structures that VASP relaxed: the perfect cell's and the defect's at charges of +1, 0 and −1, and also as the trapped hole distorts it. The elements' energies are our DFT code's too, as the chemical potentials are. The structures, the spins, the orbitals that decide which states count and the relaxation that follows a capture are VASP's. So are r²SCAN's own gap and band edges above, and the energy by which the perfect crystal traps a carrier, which therefore compares only roughly with the energies here.", "The level (+1/0) isn't settled, since if the localised hole comes out too deep, it comes out too near the valence band. At the level (0/−1) the hole is localised on a pair of O that were 2.82 Å apart. Its energy is taken from the orbital that it empties, in the distorted cell with that orbital filled, since r²SCAN would spread it out, and moves with the valence-band top from r²SCAN to HSE06.", "At a charge of −1, it has 6 O at 1.99 Å, where Te had 6 O at 1.93 Å. At a charge of +1, it has 6 O at 1.93 to 2.07 Å, where Te had 6 O at 1.93 Å, and 2 O atoms have moved 0.6 to 0.8 Å off their sites, and two O have formed a bond of 1.55 Å. At a charge of 0 the defect has the localised hole. It is shared by two O, which close from 2.82 to 2.43 Å and hold 54% and 34% of its orbital.", "By these energies the crystal can't form from O₂ at 1000 K and 1 bar (−1.10 eV for O), so, of the growths that its competing phases allow, the one that needs the least of that gas is taken, whether or not it is the best. These energies put the crystal 3 meV per atom above its competing phases of other formulas, which is within the functional's error, so it is taken as level with them, which narrows the chemical potentials' range or fixes them.", "At a charge of 0 the defect can capture an electron from the conduction-band bottom, which frees 3.78 eV. The atoms then move, by 5.4 amu^½ Å in mass-weighted distance, and give 1.23 eV to phonons, so the emission peaks at 2.55 eV. Of that relaxation, 0.32 eV is the correction for the cell's size, mostly for the ions' polarisation beyond it. The motion and its forces are only those within the cell. By the forces that set off that motion, the phonons' mean energy is 46 meV, and so the Huang–Rhys factor is 27. That makes the band 0.56 eV wide at half its height in the cold, and 0.66 eV at 300 K. The two states' parabolas cross 1.3 eV up, which is the classical barrier to capture without light. Any error in HSE06's gap passes into these energies. Stiff modes rule the phonons' mean energy, so the Huang–Rhys factor is a lower bound. The electron is taken from its band's edge, though by this method it first traps itself in this crystal, by 0.78 eV, which would lower the zero-phonon line by as much. In our tests in GaN, this method's emission peaks were 0.15 to 0.9 eV too low.", "At a charge of +1 at least one starting structure didn't settle, or rearranged the whole cell, and is left out.", "By this method a hole also traps itself in the perfect crystal, by 0.76 eV, so no more than the rest of its depth binds it to the defect.", "With the Fermi level less than 1.79 eV below the conduction-band bottom its energy is below zero, so it would form until it had pushed the Fermi level back.", "The charge 0 is stable by only 0.29 eV, which is within this method's error, so it may not be stable at all. No charge more negative than −1 was calculated, so any level at which this Sb takes electrons into its own s shell is missing. This Sb has no valence electron left to give once the defect's charge is −1, so at +1 the further holes are on the host's atoms. Only the nearest neighbours are listed, so longer bonds may be left out. In such a compound of Bi, HSE06's gap may be too wide as well as too narrow, and the levels' depths err with it. The edges' error also passes into the formation energies of charged states, and of those with a shallow or localised carrier.", "With two or more holes, this defect may have a lower structure than the search found, since two O atoms can then bond, and not every pair was tried. So the values that this is likeliest to change aren't given, and the others are for the structures that were found.", "The remaining notes are on the crystal's structure and ground state.", "The crystal's relaxation moved far from the starting structure.", "The crystal lies 27 meV per atom above another structure of this formula, one from our own calculations in space group P2_1/c too but with its atoms arranged differently.", "Another structure of this formula, one from the Materials Project in space group Cmce, lies 19 meV per atom below the crystal.", "Without spin–orbit coupling, a wide gap in r²SCAN of an oxide of Bi is typically within about 10% of the measured edge of absorption."]}, "run_times": {"this_property": ["Our DFT code, r²SCAN single point (18 atoms, 36 k-points): 10 s on 4 vCPUs (AMD EPYC).", "Our DFT code, HSE06 single point with band energies (18 atoms, 24 k-points, bands at 3 k-points): 87 s on 16 vCPUs (AMD EPYC).", "Our DFT code, r²SCAN single point with band energies (18 atoms, 72 k-points, bands at 4 k-points): 21 s on 4 vCPUs (AMD EPYC).", "Our DFT code, r²SCAN DFPT Γ-point phonons, permittivity and Born charges with their ground state (18 atoms, 36 k-points, further k-points of its own for the field's response): 46 s on 16 vCPUs (AMD EPYC).", "pydefect, finite-size charge corrections, 13 runs: 2 to 4 s each on 4 vCPUs (AMD EPYC), summing to 31 s.", "Our DFT code, r²SCAN single point, 5 runs (72 atoms, 1 k-point): from 25 s to 91 s (both of those: charged cell) on 4 vCPUs (Intel Xeon), summing to 4.2 min.", "Our DFT code, r²SCAN single point with band energies (18 atoms, 72 k-points, bands at 14 k-points): 40 s on 4 vCPUs (Intel Xeon).", "Its runs, timed or not, include those on the perfect crystal, and any on an element, but not those behind its hull of competing phases."]}}